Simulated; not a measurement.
{"formula": "C8H5Mn2NO8", "space_group": "P-1", "property": "magnetocrystalline anisotropy and orbital moments", "method": {"name": "r²SCAN with spin–orbit coupling, in the projected form, by second variation, without the spins' canting", "program": "dft", "known_error": "On insulators with first-row d³ or high-spin d⁵ ions in our tests, it missed the measured anisotropy by up to 0.35 meV per magnetic atom. On eight of those in the DFT code, second variation missed by up to 0.13 meV, which was half of that crystal's measured value, and gave the wrong sign for one with a tiny anisotropy. r²SCAN has no unique form for spins that can tilt. On 60 random magnets with small cells, in the DFT code but with older PAW data and coarser k-meshes, the spin–orbit part in its multicollinear form, which we trust less, differed from the projected form's by a median of 21%, and had the other sign for 6."}, "notes": ["These values belong to the calculated collinear order, which may well not be the real one, and another order would have others.", "In the calculated order, spins are parallel out to 3.18 Å, and opposed in all of the Mn1–Mn2 pairs at 3.35 Å and in all at 3.47 Å. An element's sites are numbered as they come in the structure. The real crystal's pattern can be another.", "The anisotropy is for 0 K, and includes the dipolar energy.", "The remaining notes are on the crystal's structure and ground state.", "Without a U, the gap in r²SCAN+rVV10 of a compound with moments on an open d shell can be several times too narrow.", "r²SCAN+rVV10 can choose the wrong magnetic order, or give one to a crystal that really has none."], "values": {"anisotropy_constant_MJ_per_m3": 0.0065, "anisotropy_energy_meV_per_magnetic_atom": 0.0049, "easy_axis": "[1 0.03 −0.23]", "hard_axis": "[0.22 −0.51 1]", "direction_is_clear_of_the_known_error": false}, "structure": {"cell": {"a": 6.657, "b": 9.028, "c": 9.047, "alpha": 74.58, "beta": 72.44, "gamma": 70.27}, "sites": [["N", "2i", 0.1912, 0.1295, 0.4409], ["H", "2i", 0.2171, 0.5937, 0.0625], ["H", "2i", 0.3088, 0.9147, 0.7845], ["H", "2i", 0.3189, 0.758, 0.3709], ["H", "2i", 0.3557, 0.7834, 0.1133], ["H", "2i", 0.4141, 0.5933, 0.1813], ["Mn", "2i", 0.088, 0.3904, 0.3259], ["Mn", "2i", 0.2039, 0.362, 0.9322], ["C", "2i", 0.1663, 0.2347, 0.6642], ["C", "2i", 0.1997, 0.064, 0.1985], ["C", "2i", 0.2181, 0.0934, 0.5878], ["C", "2i", 0.2319, 0.011, 0.3641], ["C", "2i", 0.2891, 0.9369, 0.6651], ["C", "2i", 0.294, 0.8512, 0.4343], ["C", "2i", 0.3245, 0.8136, 0.5868], ["C", "2i", 0.393, 0.6416, 0.6643], ["O", "2i", 0.0537, 0.3665, 0.5994], ["O", "2i", 0.1239, 0.5236, 0.0894], ["O", "2i", 0.1445, 0.2156, 0.1549], ["O", "2i", 0.2223, 0.9651, 0.1188], ["O", "2i", 0.242, 0.2099, 0.7818], ["O", "2i", 0.2605, 0.5597, 0.6924], ["O", "2i", 0.422, 0.4119, 0.3031], ["O", "2i", 0.4483, 0.6761, 0.0896]], "relaxed_in": "r²SCAN+rVV10", "starting_structure": "a measured one from the Crystallography Open Database"}, "ground_state": {"method": "r²SCAN+rVV10", "program": "dft", "energy_above_hull_meV_per_atom": 155, "magnetic_order": "antiferromagnetic"}, "notes_on_the_results": {"notes": ["Spin–orbit coupling is added to the collinear state by second variation. In r²SCAN the spin moments within atomic spheres are Mn1 ±4.23, Mn2 ±4.15 μB. Without spin–orbit coupling, and on a rough k-mesh, the gap is about 0.7 eV.", "The easiest direction comes out as [1 0.03 −0.23]. Spins along [−0.43 1 0.30] cost 0.0049 meV per magnetic atom more, and along [0.22 −0.51 1], the hardest, 0.0761. The barrier between the first two is K = 0.0065 MJ/m³. K is less than semilocal functionals usually miss by in an insulator, so which direction is easier isn't settled.", "In meV per magnetic atom, the energy along [−0.43 1 0.30] less that along [1 0.03 −0.23] is made of −0.0011 from spin–orbit coupling in second variation and +0.0060 from the dipolar fields between the atoms (without a sample's shape). Half the change in each element's spin–orbit energy is N +0.0005, H +0.0000, Mn −0.0029, C +0.0000, O +0.0009. That splits what two elements cause together equally between them, and would add up to the first part if second order were exact.", "Orbital moments projected on orthogonalised (Löwdin) atomic orbitals are all under 0.002 μB.", "The dipolar part is summed over the spin density of the run without spin–orbit coupling. It leaves out each atom's field on itself, taking an atom to be all the points that lie nearest to it. With touching spheres as the atoms, it would be +0.0078 meV per magnetic atom, in place of +0.0060.", "In its projected form, r²SCAN sees the spin density only along the direction that is being tested, so a tilt of the spins away from that direction has no exchange field. Symmetry lets the spins cant when they lie along some of these directions. The projected form leaves out the energy of that canting, which can exceed the whole anisotropy, and reverse its sign. Second variation in the multicollinear form, which includes canting but can also give an ion a false anisotropy, above all one of spin ½, would make the whole energy along [−0.43 1 0.30] less that along [1 0.03 −0.23] +0.0179 meV per magnetic atom, in place of +0.0049.", "The finest k-mesh has 144 points, with a smearing of 0.05 eV. The directions are compared by their free energies at that smearing. The PAW data and the cutoff, of 594 eV, are the defaults of the DFT code."]}, "run_times": {"this_property": ["r²SCAN single point (96 atoms, 18 k-points, spin-polarised): 24 s on 16 vCPUs (Intel Xeon).", "NumPy and SciPy, dipolar sum over the spin density: 33 s on 16 vCPUs (Intel Xeon).", "r²SCAN single point with force-theorem magnetic anisotropy, continued from the converged state, 3 runs (96 atoms, 18 k-points, spin-polarised): from 2.4 min to 11 min (144-point k-mesh for the non-self-consistent bands) on 16 vCPUs (Intel Xeon), summing to 22 min.", "Together these used 6.0 vCPU-hours."]}}